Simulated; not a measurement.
{"material": "amorphous SiO₂/largely crystalline HfO₂ with an oxide layer of 50% Ga and 50% Ta", "family": "dipole layers between amorphous silica and largely crystalline hafnia", "design": {"dopant": "Ta", "codopant": "Ga", "share": 50}, "added_cations_1e14_per_cm2": {"Ga": 3.63, "Ta": 3.63}, "method": "Learned potentials made this structure. NEP89 quenched the two films, and PET-MAD relaxed them, and then, with every mass set to 25 u, melted the middle of the stack at 5000 K, held it at 3200 K for 4.5 ps, cooled it to 1400 K in 9 ps and then to 100 K, and relaxed it. r²SCAN at 500 eV (PAW, Γ point, dipole correction) then relaxed it for up to 12 steps, towards 0.12 eV/Å. Atoms tagged 0 stayed where the potentials put them, and those tagged 2 moved as one body. The undoped stacks' and crystalline oxides' values were calculated beforehand in the DFT code, with the same PAW files. A threshold shift is the vacuum step of a blank, which is the same stack with a layer of HfO₂, less this stack's.", "check_against_measurements": "This method missed its check: for six elements, differences between mean shifts were 0.32 V off, where 0.25 was allowed and predicting no change gives 0.44. That supports a large change's direction, and not its size. The other quantities are unchecked. No measured shift was compared for Ga.", "limits": "There is no silicon channel, gate metal or fixed charge, and the layer was put at the interface by hand. The potentials have no explicit long-range electrostatics. PET-MAD's energies favour large dipoles more than r²SCAN's do, so it probably exaggerates differences between layers. The slab's free faces can set its gap. The melt's height is fixed by an assumed volume for each oxide, which the added thickness mostly repeats.", "note": "This is one small glass. Its step scatters from glass to glass by 0.6 to 1.2 V, depending on the layer, so only the mean of many is a prediction. A state's shares are as the DFT code divides it among the atoms, and another division would give other shares.", "zero_of_the_shifts": "The blank only adds HfO₂ to HfO₂, which should shift nothing, yet its vacuum step lies 0.26 ± 0.05 V from that of the stack with no layer, for an unknown cause. So the zero of these shifts is unsure by about that much, and those from the blank were mostly more negative than the measured ones.", "threshold_shift_of_all_cells_V": {"mean": 0.022, "standard_error": 0.058, "cells": 127, "mean_from_the_stack_with_no_layer": 0.29}, "r2SCAN": {"vacuum_step_hafnia_less_silica_eV": -1.571, "slab_gap_eV": 3.499, "highest_filled_state_shares": {"O": 0.94, "Si": 0.0, "Hf": 0.04, "Ga": 0.0, "Ta": 0.01}, "lowest_empty_state_shares": {"O": 0.45, "Si": 0.0, "Hf": 0.38, "Ga": 0.12, "Ta": 0.04}, "threshold_shift_V": 0.012, "largest_force_left_eV_per_angstrom": 0.094, "dopants": {"Ga": {"effective_coordination_number": 4.02, "oxygen_bond_angstrom": 1.871, "share_of_its_oxygens_on_Si": 0.36, "share_of_its_oxygens_on_Hf": 0.64}, "Ta": {"effective_coordination_number": 4.9, "oxygen_bond_angstrom": 1.935, "share_of_its_oxygens_on_Si": 0.12, "share_of_its_oxygens_on_Hf": 0.65}}, "Si_O_Si_bridges": 44, "oxygens_on_one_Si": 8, "O_O_bonds": 0}, "structure_from_the_learned_potentials": {"cell_angstrom": [10.5, 10.5, 29.0], "elements": "O O Si O O O O Si Si O O Si O O O Si O O Si Si Si O O Si O O O Si O O Si Si O O O O O Si Si O O O Si Si O O Si O O Si O O O O O O O O O Si O Si Si O O O O Si Si O O Si O Hf O Hf O Hf Hf O O Hf Hf O O O O Hf O O O O O O O Hf O Hf O Hf O Hf O O Hf O O Hf O O O Hf O Hf O O O O O Hf O O O Hf O O O O Hf Hf O Hf Hf Hf O O O Hf O O O O O Hf O Ga O O O O Ta Ga O Ga O O Ga O O O O Ta O Ta O O Ta O", "tags": "011101000101001110010010000011001100010010101110111010100001101011110111112211121121222211222112111112122111222222221111121112121221121222211222111111111111111111111111", "positions_angstrom": [[2.293, 9.936, 7.234], [7.607, 0.801, 10.278], [4.516, 8.882, 10.901], [2.759, 5.802, 10.688], [10.026, 10.475, 7.439], [9.166, 9.01, 11.26], [7.614, 9.796, 6.13], [3.198, 8.731, 6.639], [0.568, 2.601, 8.707], [3.53, 1.231, 12.442], [9.346, 1.275, 5.342], [3.87, 2.772, 12.226], [1.461, 1.271, 8.714], [9.196, 4.045, 5.473], [5.449, 3.127, 12.364], [6.347, 6.49, 9.822], [4.39, 8.917, 12.557], [6.15, 9.936, 8.286], [1.002, 10.329, 8.133], [6.542, 4.193, 11.811], [3.392, 6.002, 7.515], [3.493, 7.612, 7.792], [5.874, 5.238, 10.739], [0.441, 7.893, 5.839], [5.853, 1.203, 6.324], [0.282, 7.858, 7.48], [1.754, 5.787, 7.582], [6.083, 5.442, 6.781], [7.847, 6.952, 10.295], [5.07, 10.373, 10.47], [0.398, 6.431, 8.291], [9.341, 2.633, 6.262], [9.075, 6.839, 12.707], [3.507, 3.238, 10.704], [2.081, 8.043, 5.567], [0.166, 2.857, 7.165], [4.703, 9.292, 6.157], [2.885, 4.396, 9.804], [6.062, 10.117, 6.669], [10.09, 9.16, 5.258], [0.777, 2.218, 13.682], [6.029, 2.026, 8.785], [1.97, 7.221, 10.665], [9.2, 10.286, 6.034], [0.694, 9.528, 9.57], [1.422, 3.842, 9.322], [10.311, 1.091, 13.03], [9.614, 5.577, 7.695], [9.181, 1.794, 12.134], [1.447, 3.718, 13.748], [9.728, 2.378, 9.616], [6.267, 6.156, 8.224], [9.584, 6.191, 15.071], [4.55, 5.86, 6.314], [0.661, 0.104, 12.027], [10.116, 6.56, 5.327], [7.469, 5.895, 6.008], [5.995, 3.833, 6.785], [8.076, 2.392, 7.242], [6.202, 0.542, 9.493], [3.032, 8.422, 10.372], [9.087, 5.544, 6.118], [8.544, 2.097, 10.692], [3.85, 4.76, 8.485], [9.525, 0.106, 14.063], [1.058, 7.996, 11.807], [5.44, 7.767, 10.208], [0.258, 9.327, 11.124], [6.465, 2.39, 7.267], [7.654, 3.421, 10.914], [0.632, 6.752, 9.809], [8.226, 7.751, 11.664], [4.771, 10.085, 18.006], [8.41, 1.128, 19.595], [4.912, 0.398, 21.733], [8.404, 1.66, 23.312], [5.354, 7.344, 18.122], [1.35, 5.546, 19.59], [3.354, 8.629, 18.415], [6.65, 2.811, 23.741], [2.872, 1.776, 19.255], [5.174, 1.114, 16.314], [10.15, 4.246, 22.209], [10.316, 1.712, 19.59], [4.911, 5.648, 21.727], [10.157, 0.37, 23.686], [1.401, 0.404, 21.728], [4.906, 6.908, 23.309], [10.364, 6.94, 19.674], [3.127, 8.074, 16.499], [10.16, 8.061, 23.739], [8.407, 8.376, 21.926], [4.909, 8.375, 21.92], [1.505, 9.514, 18.127], [9.146, 4.989, 17.734], [4.905, 1.66, 23.312], [2.104, 9.918, 14.645], [4.932, 0.89, 19.682], [6.384, 2.536, 15.744], [7.637, 6.405, 14.346], [5.636, 7.049, 14.956], [1.402, 1.661, 23.31], [10.181, 9.175, 16.309], [1.401, 3.128, 21.919], [1.403, 6.911, 23.306], [3.223, 9.809, 20.122], [0.666, 4.756, 12.773], [1.332, 0.506, 19.672], [6.661, 0.37, 23.683], [4.904, 3.122, 21.917], [3.153, 5.618, 23.671], [10.157, 9.498, 22.212], [8.4, 5.654, 21.728], [3.152, 4.241, 22.206], [8.401, 3.127, 21.921], [1.396, 5.651, 21.726], [8.68, 1.476, 16.117], [3.226, 4.439, 20.004], [6.652, 5.114, 19.85], [6.736, 8.98, 18.18], [1.469, 4.411, 17.884], [3.154, 8.058, 23.737], [8.602, 10.064, 18.171], [4.752, 5.728, 19.527], [5.085, 2.214, 18.121], [6.655, 5.618, 23.685], [0.642, 6.966, 17.155], [6.654, 8.06, 23.742], [3.275, 3.166, 17.8], [6.66, 9.494, 22.214], [8.412, 0.403, 21.73], [10.06, 8.496, 18.413], [8.608, 5.71, 19.528], [6.653, 4.245, 22.211], [4.456, 4.943, 17.606], [10.152, 2.812, 23.739], [3.154, 0.369, 23.679], [8.406, 6.908, 23.313], [3.153, 2.81, 23.737], [6.612, 1.747, 20.222], [10.27, 9.607, 20.106], [1.406, 8.378, 21.915], [10.151, 5.62, 23.681], [3.157, 9.494, 22.212], [6.478, 9.69, 19.98], [3.499, 10.335, 13.532], [7.697, 8.628, 14.907], [6.907, 7.929, 12.616], [6.776, 10.239, 16.563], [7.064, 5.197, 16.073], [0.109, 5.136, 16.443], [5.483, 6.092, 16.54], [10.168, 4.492, 20.151], [0.161, 6.343, 13.43], [7.131, 4.978, 13.094], [4.981, 10.259, 14.677], [5.877, 8.722, 14.046], [3.001, 3.631, 13.292], [1.451, 4.427, 15.232], [3.006, 6.953, 19.465], [9.524, 3.726, 15.655], [8.644, 10.192, 15.712], [1.408, 7.284, 14.359], [7.937, 3.29, 16.574], [8.159, 7.518, 18.503], [3.357, 2.031, 16.233], [1.502, 8.504, 15.694], [8.03, 2.662, 18.304]]}, "structure_after_r2SCAN": {"cell_angstrom": [10.5, 10.5, 29.0], "elements": "O O Si O O O O Si Si O O Si O O O Si O O Si Si Si O O Si O O O Si O O Si Si O O O O O Si Si O O O Si Si O O Si O O Si O O O O O O O O O Si O Si Si O O O O Si Si O O Si O Hf O Hf O Hf Hf O O Hf Hf O O O O Hf O O O O O O O Hf O Hf O Hf O Hf O O Hf O O Hf O O O Hf O Hf O O O O O Hf O O O Hf O O O O Hf Hf O Hf Hf Hf O O O Hf O O O O O Hf O Ga O O O O Ta Ga O Ga O O Ga O O O O Ta O Ta O O Ta O", "tags": "011101000101001110010010000011001100010010101110111010100001101011110111112211121121222211222112111112122111222222221111121112121221121222211222111111111111111111111111", "positions_angstrom": [[2.293, 9.936, 7.234], [7.623, 0.789, 10.276], [4.608, 8.856, 10.873], [2.811, 5.756, 10.688], [10.026, 10.475, 7.439], [9.291, 9.0, 11.213], [7.614, 9.796, 6.13], [3.198, 8.731, 6.639], [0.568, 2.601, 8.707], [3.708, 1.206, 12.408], [9.346, 1.275, 5.342], [4.024, 2.736, 12.128], [1.461, 1.271, 8.714], [9.196, 4.045, 5.473], [5.589, 3.108, 12.287], [6.444, 6.492, 9.805], [4.552, 8.851, 12.519], [6.15, 9.936, 8.286], [1.002, 10.329, 8.133], [6.671, 4.197, 11.772], [3.392, 6.002, 7.515], [3.493, 7.612, 7.792], [5.979, 5.257, 10.737], [0.441, 7.893, 5.839], [5.853, 1.203, 6.324], [0.282, 7.858, 7.48], [1.754, 5.787, 7.582], [6.083, 5.442, 6.781], [7.97, 6.931, 10.224], [5.094, 10.37, 10.457], [0.398, 6.431, 8.291], [9.341, 2.633, 6.262], [9.276, 6.777, 12.59], [3.604, 3.174, 10.614], [2.081, 8.043, 5.567], [0.166, 2.857, 7.165], [4.703, 9.292, 6.157], [2.914, 4.354, 9.795], [6.062, 10.117, 6.669], [10.09, 9.16, 5.258], [0.948, 2.183, 13.546], [6.029, 2.026, 8.785], [2.058, 7.186, 10.627], [9.2, 10.286, 6.034], [0.785, 9.462, 9.52], [1.437, 3.822, 9.339], [10.473, 1.062, 12.914], [9.614, 5.577, 7.695], [9.262, 1.74, 12.108], [1.615, 3.677, 13.6], [9.742, 2.335, 9.591], [6.267, 6.156, 8.224], [9.893, 6.189, 14.965], [4.55, 5.86, 6.314], [0.822, 0.122, 11.879], [10.116, 6.56, 5.327], [7.469, 5.895, 6.008], [5.995, 3.833, 6.785], [8.076, 2.392, 7.242], [6.219, 0.546, 9.486], [3.131, 8.374, 10.35], [9.087, 5.544, 6.118], [8.589, 2.062, 10.683], [3.85, 4.76, 8.485], [9.781, -0.006, 13.924], [1.165, 7.979, 11.781], [5.572, 7.788, 10.179], [0.375, 9.308, 11.072], [6.465, 2.39, 7.267], [7.764, 3.424, 10.866], [0.689, 6.736, 9.804], [8.393, 7.708, 11.592], [5.146, 9.995, 17.831], [8.802, 1.004, 19.409], [5.312, 0.29, 21.542], [8.804, 1.551, 23.121], [5.719, 7.254, 17.981], [1.73, 5.464, 19.41], [3.746, 8.522, 18.247], [7.05, 2.702, 23.55], [3.238, 1.675, 19.109], [5.53, 1.088, 16.179], [10.55, 4.137, 22.018], [10.702, 1.598, 19.405], [5.311, 5.539, 21.536], [10.557, 0.261, 23.495], [1.8, 0.295, 21.537], [5.306, 6.799, 23.118], [10.736, 6.841, 19.512], [3.502, 7.949, 16.343], [10.559, 7.952, 23.548], [8.807, 8.267, 21.734], [5.309, 8.266, 21.729], [1.889, 9.392, 17.95], [9.48, 4.839, 17.572], [5.305, 1.552, 23.121], [2.382, 9.851, 14.568], [5.31, 0.798, 19.503], [6.748, 2.493, 15.572], [7.918, 6.356, 14.271], [5.901, 6.978, 14.851], [1.801, 1.552, 23.12], [10.537, 9.061, 16.152], [1.801, 3.019, 21.728], [1.803, 6.802, 23.114], [3.615, 9.707, 19.941], [0.81, 4.724, 12.67], [1.714, 0.394, 19.483], [7.06, 0.261, 23.492], [5.304, 3.013, 21.726], [3.553, 5.51, 23.48], [10.557, 9.389, 22.021], [8.8, 5.545, 21.537], [3.552, 4.132, 22.016], [8.801, 3.018, 21.73], [1.795, 5.542, 21.534], [9.105, 1.417, 15.977], [3.611, 4.332, 19.816], [7.038, 5.013, 19.679], [7.11, 8.884, 17.983], [1.808, 4.328, 17.715], [3.554, 7.949, 23.546], [8.988, 9.951, 17.955], [5.131, 5.624, 19.356], [5.437, 2.16, 17.977], [7.054, 5.51, 23.494], [1.006, 6.864, 17.017], [7.054, 7.951, 23.551], [3.599, 3.087, 17.667], [7.06, 9.385, 22.024], [8.812, 0.294, 21.539], [10.428, 8.384, 18.243], [8.985, 5.612, 19.359], [7.052, 4.136, 22.02], [4.783, 4.849, 17.448], [10.552, 2.703, 23.548], [3.554, 0.26, 23.488], [8.806, 6.799, 23.122], [3.553, 2.701, 23.546], [7.004, 1.619, 20.044], [10.636, 9.51, 19.92], [1.806, 8.269, 21.724], [10.55, 5.511, 23.49], [3.557, 9.385, 22.021], [6.887, 9.568, 19.784], [3.766, 10.302, 13.471], [7.97, 8.533, 14.899], [7.111, 7.899, 12.572], [7.142, 10.268, 16.449], [7.392, 5.152, 15.974], [0.421, 5.075, 16.28], [5.784, 6.0, 16.394], [10.558, 4.397, 19.963], [0.404, 6.354, 13.297], [7.314, 4.948, 13.042], [5.284, 10.217, 14.577], [6.136, 8.659, 13.996], [3.165, 3.631, 13.154], [1.719, 4.331, 15.099], [3.397, 6.857, 19.313], [9.79, 3.72, 15.405], [8.998, 10.122, 15.621], [1.756, 7.17, 14.224], [8.3, 3.207, 16.419], [8.532, 7.418, 18.337], [3.702, 1.976, 16.089], [1.855, 8.382, 15.568], [8.399, 2.53, 18.137]]}, "run_times": ["melt and quench of 2 cells with the learned potential PET-MAD, 64 runs (168 atoms): 1,980 to 5,431 s each on 4 vCPUs (AMD EPYC, Intel Xeon).", "r²SCAN relaxation, 128 runs (168 atoms): 87 to 1,129 s each on 16 vCPUs (AMD EPYC, Intel Xeon).", "HSE06 single point, 4 runs (168 atoms): 411 to 964 s each on 16 vCPUs (AMD EPYC, Intel Xeon)."]}